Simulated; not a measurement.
{"formula": "Sc2PtSn", "space_group": "P4/mmm", "property": "Mössbauer parameters", "of": {"nucleus": "119Sn"}, "method": {"name": "r²SCAN", "program": "dft", "known_error": "In our tests its isomer shifts missed 27 measured ones by 0.12 mm/s on average, and its splittings were typically a quarter off, and too large for tin(II)."}, "notes": ["The parameters are for atoms at rest. Velocities are for the γ ray of 23.87 keV. The splitting has the sign of eQVzz, for the excited level's tabulated quadrupole moment Q of −132 mb (Stone, IAEA, INDC(NDS)-0833, 2021).", "The isomer shift is against CaSnO₃ or SnO₂, from the density at the nucleus by a straight line that is fitted to the measured shifts of 27 sites. How well it ranks similar crystals hasn't been tested.", "Spin–orbit coupling is left out, which can move the gradients at and beside Pt and Sn. In our tests it moved some heavy elements' by next to nothing, and Bi's in Bi₂Se₃ by over half."], "caution": "The crystal's structure or ground state is in some doubt; see the notes after the results.", "structure": {"cell": {"a": 3.292, "c": 7.489}, "sites": [["Sc", "2g", 0, 0, 0.2171], ["Pt", "1c", 0.5, 0.5, 0], ["Sn", "1d", 0.5, 0.5, 0.5]], "relaxed_in": "r²SCAN", "starting_structure": "a calculated one from the Alexandria database"}, "values": {"sites": {"Sn": {"isomer_shift_mm_per_s": 2.01, "quadrupole_splitting_mm_per_s": 1.2, "Vzz_1e21_V_per_m2": -14.4, "asymmetry": 0, "Vzz_axis": "along c"}}}, "ground_state": {"method": "r²SCAN", "program": "dft", "energy_above_hull_meV_per_atom": 117, "magnetic_order": "none"}, "notes_on_the_results": {"notes": ["By Löwdin's projections, Sn's valence shell holds 1.48 s and 3.15 p electrons, of which the p orbital along the axis of Vzz holds 1.22 electrons, and the two across it 0.96 each on average. These counts move charge from anions to cations, so they compare only between sites with like neighbours, and to about 0.03 electron. In our tests such counts followed large changes of a gradient, but not always those of about 10%. In a few test crystals an s electron was worth about +3.6 mm/s of shift, and a p electron −0.4.", "The remaining notes are on the crystal's structure and ground state.", "The crystal lies 117 meV per atom above another structure of this formula, one from Alexandria in space group P2_1/m."]}, "run_times": {"this_property": ["r²SCAN single point with electric field gradients (4 atoms, 12,500 k-points): 25 s on 16 vCPUs (Intel Xeon).", "r²SCAN single point with electric field gradients (4 atoms, 4,732 k-points): 28 s on 4 vCPUs (Intel Xeon).", "r²SCAN single point (4 atoms, 2,700 k-points): 32 s on 4 vCPUs (Intel Xeon).", "Together these used 11 vCPU-minutes."]}}